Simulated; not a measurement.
{"material": "amorphous Zr₆₉W₁₉B₇P₅", "nominal_atomic_percent": {"B": 7.0, "P": 5.0, "W": 19.0, "Zr": 69.0}, "how_its_cells_were_made": "The learned potential PET-MAD-S 1.6 cooled 6 melts of about 100 atoms (starting temperature 4400 to 4500 K) at 120 K/ps, with its pressure corrected to DFT's, to 45% of their starting temperature, and then to 300 K in a few ps. VASP, in r²SCAN at one k-point, without spin, then relaxed each glass's atoms and volume at 0 K. So fast a quench leaves more disorder than a real glass has, and the composition may really crystallise or unmix.", "cell": "Number 2 of 6. One cell's values scatter about the glass's.", "atoms_in_the_cell": {"B": 7, "P": 5, "W": 19, "Zr": 69}, "structure": {"method": "A learned potential's quench, relaxed in r²SCAN by VASP.", "cubic_cell_side_angstrom": 12.625, "positions_angstrom": {"B": [[8.92, 9.63, 4.63], [10.45, 5.36, 10.25], [12.15, 5.8, 9.73], [11.68, 1.13, 8.17], [3.68, 4.24, 7.64], [1.7, 4.34, 0.39], [4.49, 6.55, 12.17]], "P": [[2.56, 11.14, 11.01], [2.64, 7.75, 8.49], [12.29, 7.89, 12.56], [6.19, 10.3, 10.82], [0.94, 1.48, 2.1]], "W": [[10.29, 4.43, 2.28], [8.62, 6.7, 9.86], [2.82, 3.78, 5.63], [4.6, 11.01, 12.59], [8.62, 0.38, 0.29], [1.18, 7.35, 10.56], [10.9, 9.56, 3.78], [1.46, 4.79, 10.79], [7.37, 10.74, 0.56], [11.07, 4.77, 4.8], [7.03, 1.3, 7.89], [2.06, 8.14, 6.1], [1.07, 5.55, 5.11], [4.13, 9.01, 4.61], [3.77, 4.15, 11.91], [5.0, 5.54, 1.43], [1.97, 10.18, 8.64], [5.72, 11.72, 6.23], [11.79, 0.29, 6.02]], "Zr": [[0.11, 10.06, 10.85], [1.42, 9.1, 3.52], [2.88, 11.21, 5.66], [0.42, 4.08, 2.59], [4.04, 5.75, 9.6], [3.82, 8.78, 10.85], [3.14, 6.2, 3.5], [4.3, 1.59, 6.87], [9.26, 11.67, 5.91], [10.66, 1.99, 4.23], [10.84, 7.85, 10.21], [0.02, 3.0, 6.6], [4.18, 6.35, 6.47], [9.54, 8.86, 7.32], [9.71, 2.27, 7.08], [6.06, 3.86, 7.15], [9.2, 7.0, 4.45], [11.11, 11.29, 8.52], [5.41, 3.93, 3.96], [11.94, 5.2, 12.33], [7.36, 11.19, 8.4], [6.06, 10.7, 3.26], [6.54, 8.13, 12.48], [7.2, 1.23, 5.07], [1.8, 9.56, 0.59], [0.97, 12.18, 0.3], [11.66, 3.27, 9.63], [11.86, 7.51, 5.4], [8.92, 10.21, 10.88], [6.04, 7.01, 3.85], [1.41, 0.28, 7.48], [0.91, 0.37, 10.02], [9.23, 1.02, 9.66], [6.55, 8.26, 9.26], [7.52, 6.39, 7.17], [8.36, 4.2, 5.01], [10.94, 10.11, 0.92], [6.91, 9.18, 5.8], [3.72, 1.07, 11.89], [2.54, 2.81, 9.19], [6.59, 5.48, 11.28], [4.5, 9.37, 7.52], [6.13, 3.03, 0.26], [3.07, 11.83, 2.42], [9.31, 3.53, 12.13], [12.41, 11.89, 3.28], [11.01, 12.54, 11.45], [12.61, 8.13, 8.16], [11.67, 7.05, 2.38], [4.27, 12.05, 9.16], [0.76, 2.41, 12.21], [5.86, 0.46, 1.57], [7.73, 5.52, 1.84], [8.16, 2.45, 2.42], [4.24, 8.64, 1.69], [6.69, 0.25, 11.12], [1.54, 1.41, 4.59], [9.08, 11.92, 2.86], [2.17, 6.6, 0.49], [5.47, 2.69, 9.86], [12.6, 10.3, 6.08], [10.96, 1.59, 1.3], [9.48, 6.97, 12.6], [8.43, 8.79, 2.37], [4.49, 0.76, 4.22], [8.42, 3.92, 9.25], [3.26, 3.0, 1.87], [10.56, 5.61, 7.66], [1.36, 5.41, 7.91]]}}, "density": {"method": "The volume that VASP's r²SCAN gave after the learned potential's quench.", "known_error": "Against 31 measured amorphous metals it was 3% high on average, and its root-mean-square error in a change was 9%.", "g_per_cm3": 8.27}, "resistivity": {"method": "Calculated by the Kubo–Greenwood formula, in r²SCAN without spin, by our plane-wave PAW DFT code, at 500 eV on a shifted 3×3×3 mesh. The formula's delta function is broadened to a half-width of 0.1 eV at 1/e of its height. The conductivity is averaged over the axes. The structure is VASP's relaxed one, with no thermal motion, so the temperature enters only by the Fermi function. Spin–orbit coupling, localisation beyond the cell, and a real sample's impurities, voids and surfaces are left out.", "known_error": "It narrowly missed our bar on 93 measured amorphous metals with under 40% of Mn, Fe and Co. It was about 10% low on average, and the root-mean-square error of the logarithm was 26% (32% among films), against 53% for one constant. By a split made afterwards, the 71 that are based on transition metals give 21% against 28%, with 83% of clearly different pairs in the right order, where our bar is 85%. All ten that measure over 300 µΩ cm came out at 0.4 to 0.7 of that. Only one of the 93 held nitrogen, and none was a boride or phosphide of an early transition metal.", "at_300_k_microohm_cm": 160.0, "at_other_broadenings_microohm_cm": {"0.05 eV": 161.0, "0.2 eV": 159.0, "0.4 eV": 154.0}, "notes_on_the_results": {"cautions": ["Among the checked alloys that were calculated at 100 to 200 µΩ cm, one constant did as well as this method (22%), so a small difference from another such alloy may not be real."]}}, "density_of_states": {"method": "Our sums over the same levels, in r²SCAN without spin, by our plane-wave PAW DFT code, each broadened by exp(−x²/s²) with s = 0.15 eV, and counting both spins.", "known_error": "It wasn't checked against measurements. A measured Sommerfeld coefficient is larger than the bare one, by the electrons' coupling to vibrations and spins.", "at_the_fermi_level_per_ev_and_atom": 0.92}, "run_times": ["r²SCAN ground state and Kubo–Greenwood sums in our DFT code (100 atoms): 312 s on 16 vCPUs (AMD EPYC)."]}